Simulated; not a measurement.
{"formula": "InGa7O12", "space_group": "P-1", "property": "point defect", "of": {"defect": "Ga on In's site"}, "method": {"name": "r²SCAN supercell at one k-point, searched from several starting structures in PBEsol, corrected for its size, and set against HSE06's band edges", "program": "VASP 6.6.1, with our DFT code for the band edges and the permittivity, and pydefect 0.10.1 for the correction", "known_error": "This sort of defect wasn't checked systematically, but donors' levels deeper than 0.1 eV were 0.4 eV from measured ones on average, and anion vacancies' 0.6 eV; formation energies were 0.5 eV off for Schottky and Frenkel pairs, nearly all in halides, and a like calculation of neutral oxygen vacancies was 0.8 eV off."}, "notes": ["Charges from +2 to −2 were calculated, in a supercell of 120 atoms whose images lie 9.9 Å apart. There, at one mean-value k-point, away from Γ, VASP relaxed 15 defect structures with PBEsol, and then, with r²SCAN, the best at each charge that the defect held. A relaxation stops, often at its first step in the second functional, once it is predicted to gain under 4 meV more in the first or 8 meV in the second, and that gain is counted. One that runs out of steps may have up to 50 meV left. The size correction (after Kumagai and Oba) uses a static permittivity of 9.9 to 12.3 by axis.", "An electron that might trap itself beside it wasn't sought. Only the nearest neighbours are listed, so longer bonds may be left out. HSE06 often makes so wide a gap too narrow, by a few tenths of an eV or, in the widest, by over 2 eV, so levels may lie further from one edge or both than is given, and one just inside the true gap may be missed. The edges' error also passes into the formation energies of charged states, and of those with a shallow or localised carrier.", "The remaining notes are on the crystal's structure and ground state.", "The gap in r²SCAN is typically 20 to 30% too narrow, by our tests."], "caution": "Some of these results are doubtful; see the notes after them.", "values": {"host_band_gap_eV": 3.94, "stable_charges": [0], "transition_levels": [], "formation_energy_with_fermi_level_at_valence_band_top_eV": {"0": -0.05}, "formation_energy_with_fermi_level_in_mid_gap_eV": -0.05, "growth_for_these_energies": {"favours_the_defect": "most", "chemical_potentials_from_elements_at_0_K_eV": {"Ga": -0.58, "In": 0.0}, "in_equilibrium_with": ["the phases into which the crystal would decompose, in its place", "solid Ga₂O₃ from the Materials Project"]}}, "structure": {"cell": {"a": 7.648, "b": 7.747, "c": 8.508, "alpha": 72.23, "beta": 75.52, "gamma": 67.08}, "sites": [["In", "2i", 0.0227, 0.2895, 0.2882], ["Ga", "2i", 0.0923, 0.0959, 0.7071], ["Ga", "2i", 0.1645, 0.6662, 0.0469], ["Ga", "2i", 0.2274, 0.4593, 0.4589], ["Ga", "2i", 0.2801, 0.0402, 0.0355], ["Ga", "2i", 0.3498, 0.8414, 0.4509], ["Ga", "2i", 0.4175, 0.4071, 0.7948], ["Ga", "2i", 0.4774, 0.2107, 0.2099], ["O", "2i", 0.0352, 0.3173, 0.536], ["O", "2i", 0.0561, 0.2724, 0.0384], ["O", "2i", 0.1259, 0.8711, 0.1334], ["O", "2i", 0.1369, 0.8988, 0.6093], ["O", "2i", 0.2163, 0.4606, 0.6877], ["O", "2i", 0.2259, 0.4456, 0.2201], ["O", "2i", 0.3023, 0.0197, 0.8104], ["O", "2i", 0.3021, 0.0537, 0.2687], ["O", "2i", 0.3708, 0.6182, 0.8786], ["O", "2i", 0.3724, 0.6361, 0.3702], ["O", "2i", 0.4452, 0.2248, 0.4411], ["O", "2i", 0.4649, 0.1912, 0.973]], "relaxed_in": "r²SCAN", "starting_structure": "an ordered model of a disordered alloy, made by putting other elements into a structure from the Materials Project or the Crystallography Open Database and relaxing it with the learned potential PET-OMat"}, "ground_state": {"method": "r²SCAN", "program": "our DFT code", "energy_above_hull_meV_per_atom": 7, "magnetic_order": "none"}, "notes_on_the_results": {"notes": ["Aligned by the mean electrostatic potential, HSE06's valence-band top lies 0.85 eV below r²SCAN's, and its conduction-band bottom 0.31 eV above r²SCAN's, whose gap is 2.78 eV with the supercell's settings. Unless it is said below, a deep level stays put while those edges move, so its depth changes by that edge's shift.", "At a charge of 0, it has 6 O at 1.95 to 2.09 Å, where In had 6 O at 2.10 to 2.21 Å. At a charge of +1 the defect has the localised hole. 78% of its orbital is on one O. The O's 3 bonds to Ga, of 1.84 to 1.95 Å, lengthen by between 0.10 and 0.14 Å.", "These energies put the crystal 7 meV per atom above its competing phases of other formulas, which is within the functional's error, so it is taken as level with them, which narrows the chemical potentials' range or fixes them.", "The following capture's numbers are only for information, and aren't settled, since the energy of one of its two charges isn't. At a charge of +1 the defect can capture an electron from the conduction-band bottom, which frees 3.29 eV. The atoms then move, by 2.3 amu^½ Å in mass-weighted distance, and give 1.11 eV to phonons, so the emission peaks at 2.19 eV. Of that relaxation, 0.29 eV is the correction for the cell's size, mostly for the ions' polarisation beyond it. The motion and its forces are only those within the cell. By the forces that set off that motion, the phonons' mean energy is 53 meV, and so the Huang–Rhys factor is 21. That makes the band 0.57 eV wide at half its height in the cold, and 0.65 eV at 300 K. The two states' parabolas cross 1.1 eV up, which is the classical barrier to capture without light. Any error in HSE06's gap passes into these energies.", "A hole traps itself beside it by 0.64 eV, and in the perfect crystal by 0.78 eV, so the defect hardly binds it, and the energy and levels at a charge of +1 aren't counted.", "These numbers aren't settled, and are only for information. With the Fermi level at the valence-band top, the formation energy came out at 0.61 eV at a charge of +2 and −0.69 eV at +1. A localised carrier's energy is from an orbital of the distorted cell without it, and moves with its band edge from r²SCAN to HSE06. Counted from the valence-band top, the runs put the level (+1/0) at 0.64 eV.", "O₂ is taken as no richer than at 1000 K and 1 bar, and all else is at 0 K. When neutral it costs about nothing, so it mixes freely with the host."]}, "run_times": {"this_property": ["Our DFT code, r²SCAN single point (40 atoms, 3×3×3 k-mesh): 18 s on 4 vCPUs (Intel Xeon 6975P-C).", "Our DFT code, HSE06 single point (40 atoms, 3×3×3 k-mesh): 2.3 min on 32 vCPUs (AMD EPYC).", "Our DFT code, r²SCAN single point with band energies (40 atoms, 48 k-points, bands at 4 k-points): 41 s on 4 vCPUs (Intel Xeon 6975P-C).", "Our DFT code, r²SCAN DFPT Γ-point phonons, permittivity and Born charges with their ground state (40 atoms, 48 k-points, further k-points of its own for the field's response): 7.9 min on 16 vCPUs (AMD EPYC).", "pydefect, finite-size charge corrections, 20 runs: 2 to 8 s each on 4 vCPUs, summing to 59 s.", "Its runs, timed or not, include those on the perfect crystal, and any on an element, but not those behind its hull of competing phases."]}}